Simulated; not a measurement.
{"formula": "Gd(SO4)Cl", "space_group": "P2_1/c", "property": "refractive index and optical absorption", "method": {"name": "r²SCAN by independent particles, moved to HSE06's gap, without excitons, local fields, phonons or spin–orbit coupling", "program": "dft", "known_error": "We have no test on magnets, and in our tests on 54 other crystals with direct gaps over 1.2 eV, it missed the refractive index measured below the gap by 3% on average."}, "notes": ["In a magnet one shift for all transitions is crude, and those within an ion's own shell, which colour many such crystals, are missing. r²SCAN misplaces the f levels of Gd, so the transitions from or to them are unreliable.", "The onsets share the error of HSE06's gap. In our tests on 19 crystals other than halides to which it gave over 6 eV, HSE06 missed the measured gap, mostly an edge of absorption, by 0.65 eV on average, and was usually too narrow.", "Coordinates of k are in the reciprocal axes of the conventional cell.", "The remaining notes are on the crystal's structure and ground state.", "The gap in r²SCAN is typically 20 to 30% too narrow, by our tests.", "r²SCAN can choose the wrong magnetic order, or give one to a crystal that really has none."], "caution": "The crystal's structure or ground state is in some doubt; see the notes after the results.", "structure": {"cell": {"a": 9.469, "b": 6.579, "c": 6.811, "beta": 104.99}, "sites": [["Gd", "4e", 0.2363, 0.0967, 0.1737], ["S", "4e", 0.3571, 0.5597, 0.2089], ["Cl", "4e", 0.0302, 0.1367, 0.8058], ["O", "4e", 0.2796, 0.0721, 0.5323], ["O", "4e", 0.281, 0.7458, 0.6961], ["O", "4e", 0.3462, 0.0579, 0.889], ["O", "4e", 0.4919, 0.0896, 0.2972]], "relaxed_in": "r²SCAN", "starting_structure": "a calculated one from the Materials Project"}, "values": {"refractive_index_at_long_wavelengths": 1.72, "electronic_permittivity": 2.95, "refractive_index_at_589_nm": 1.73, "refractive_index_at_589_nm_by_polarisation": {"at 3° from c": 1.72, "along b": 1.73, "nearly perpendicular to the bc plane": 1.75}, "birefringence_at_long_wavelengths": 0.024, "birefringence_at_589_nm": 0.026, "abbe_number": 71, "onset_of_direct_absorption_at_1_per_μm_eV": 6.19, "onset_above_band_gap_eV": 0.15, "onset_of_direct_absorption_at_10_per_μm_eV": 7.1, "direct_absorption_at_589_nm_per_μm": 0, "efficiency_of_an_ideal_solar_cell_0.5_μm_thick_by_direct_absorption_percent": 0.0}, "ground_state": {"method": "r²SCAN", "program": "dft", "energy_above_hull_meV_per_atom": 0, "magnetic_order": "antiferromagnetic", "kind_of_order_is_decided_in_this_method": false}, "notes_on_the_results": {"notes": ["Every transition is moved up by 2.59 eV, which makes the least direct gap 6.12 eV, as in HSE06. The band gap in HSE06 is 6.04 eV, and without phonons nothing is absorbed between the two.", "The transition across r²SCAN's least direct gap, at the zone-boundary point k = (0.5, 0, 0), is forbidden or nearly so: its Kane energy 2|p|²/m is under 0.01 eV. The first transition at that point whose mean Kane energy is 1 eV or more lies 2.94 eV higher.", "The polarisations' onsets lie close together: their spread, from where one reaches 1 per μm to where all do, is 0.05 eV.", "Up to 13 eV, the mean ε₂, smoothed, has peaks of 0.56 at 7.2 eV, 3.4 at 10.7 eV and 3.6 at 11.5 eV.", "The remaining notes are on the crystal's structure and ground state.", "The magnetic order is undecided, since the lowest states are too close to rank with confidence.", "The gap depends on the order: in r²SCAN and on the same k-points, another state, with a net moment of 3.5 μB per formula unit, has a gap that is 0.05 eV narrower."]}, "run_times": {"this_property": ["HSE06 single point with band energies (28 atoms, 12 k-points, bands at 8 k-points, spin-polarised): 94 s on 16 vCPUs (AMD EPYC).", "r²SCAN single point with independent-particle optics, 2 runs (28 atoms, 90 k-points, spin-polarised): 2.1 min (1 k-point for the optics, 98 empty bands) and 34 min (135 empty bands) on 16 vCPUs (AMD EPYC).", "Together these used 10 vCPU-hours."]}}